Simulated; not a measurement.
{"series": "Crystals in Fm-3m with 2 Ag, 1 In and 1 X in the primitive cell: Hall coefficients", "what_changes": "the element X, and at times its site or the structure's type", "about": "These values are gathered from the members' own records, and the series may have further members that aren't given here. A pair of members is compared in the methods that have both. The methods disagree on it if two put it in opposite orders, each by more than any stated margin, and it's otherwise too close to tell if one is within that margin. Signs are counted likewise. A percentage is null where the mean size is within the margin. Agreement between methods doesn't show that they're right.", "quantities": [{"quantity": "the mean weak-field Hall coefficient at 295 K, for equal mean free paths, in 1e-10 m³/C", "methods_and_checks": ["Plane-wave PAW DFT, on perfect crystals at zero pressure, some of which may really be disordered, or stable only at another pressure or temperature. The main method is r²SCAN. Every method takes the main one's 0 K lattice. The transport is semiclassical, and the scattering isn't calculated: all states are assumed to have equal paths. The mean is a third of the Hall tensor's trace, and is negative for electrons. Our Hall coefficients missed their lab check, which was fixed beforehand for equal paths. In 15 nonmagnetic compounds at room temperature, two of them silicides and none an aluminide, the main method's differed from the measured ones by a median 59%, with one sign wrong, and 5 of 14 elements' signs were wrong too. For equal times the compounds' differed by 57%, with no sign wrong. With the phonons' own scattering they differed by 39%, with no sign wrong, in the 14 that gave a value. Most of the measurements are of films or were read off figures, and three doubtful ones were left out. Other studies of three of our worst misses, which we looked for only afterwards, differ from those used by up to tenfold and lie nearer to ours, so these figures may overstate our errors up to twofold."], "members": [{"member": "LiAg2In (Fm-3m)", "note": "In HSE06 the program warned of a possible lower state, with a gap or unpaired spins, though true metals can get that warning too. None was searched for.", "r²SCAN": 0.642, "PBEsol": 0.638, "LAK": 0.66, "HSE06": 0.648, "r²SCAN with spin–orbit coupling": 0.648}, {"member": "MgAg2In (Fm-3m)", "note": "Its lattice has imaginary harmonic phonons at 295 K in RPBE, of up to 0.62i meV. Whether the real crystal keeps this structure wasn't calculated. In RPBE the program warned that its phonons hadn't converged with their meshes.", "r²SCAN": 2.34, "PBEsol": 2.25, "LAK": 2.44, "HSE06": 2.38, "r²SCAN with spin–orbit coupling": 2.35}, {"member": "ScAg2In (Fm-3m)", "note": "The mean Hall coefficient's sign depends on the scattering: r²SCAN's for equal paths is the opposite of that for equal times, and so may be wrong. In r²SCAN its bands' parts of the mean Hall coefficient for equal paths nearly cancel, so unequal scattering could change even its sign.", "r²SCAN": 0.986, "PBEsol": 1.47, "LAK": 0.177, "HSE06": 0.986, "r²SCAN with spin–orbit coupling": 0.805}, {"member": "YAg2In (Fm-3m)", "note": "The mean Hall coefficient's sign depends on the scattering: r²SCAN's for equal paths is the opposite of that for equal times, and so may be wrong. In r²SCAN its bands' parts of the mean Hall coefficient for equal paths nearly cancel, so unequal scattering could change even its sign.", "r²SCAN": 0.855, "PBEsol": 1.6, "LAK": 0.063, "HSE06": 0.409, "r²SCAN with spin–orbit coupling": 0.469}, {"member": "LaAg2In (Fm-3m)", "note": "Its lattice has imaginary harmonic phonons at 295 K in r²SCAN, PBEsol and RPBE, of up to 1.9i meV. Whether the real crystal keeps this structure wasn't calculated. In PBEsol the program warned that its phonons hadn't converged with their meshes.", "r²SCAN": 3.83, "PBEsol": 3.99, "LAK": 2.51, "HSE06": 4.12, "r²SCAN with spin–orbit coupling": 3.39}], "agreement": {"margin": 0.05, "all methods": {"on_each_member's_sign": {"agree": 5, "disagree": 0}, "on_each_pair's_order": {"agree": 7, "disagree": 3}}, "PBEsol against r²SCAN": {"on_each_member's_sign": {"agree": 5, "disagree": 0}, "on_each_pair's_order": {"agree": 9, "disagree": 1}, "mean_difference": 0.259, "mean_absolute_difference_as_percent_of_the_mean_size": 17.1, "mean_absolute_difference_in_changes_between_members_as_percent_of_their_mean_size": 27.5}, "LAK against r²SCAN": {"on_each_member's_sign": {"agree": 5, "disagree": 0}, "on_each_pair's_order": {"agree": 8, "disagree": 2}, "mean_difference": -0.561, "mean_absolute_difference_as_percent_of_the_mean_size": 35.1, "mean_absolute_difference_in_changes_between_members_as_percent_of_their_mean_size": 46.6}, "HSE06 against r²SCAN": {"on_each_member's_sign": {"agree": 5, "disagree": 0}, "on_each_pair's_order": {"agree": 9, "disagree": 1}, "mean_difference": -0.022, "mean_absolute_difference_as_percent_of_the_mean_size": 9.0, "mean_absolute_difference_in_changes_between_members_as_percent_of_their_mean_size": 19.2}, "r²SCAN with spin–orbit coupling against r²SCAN": {"on_each_member's_sign": {"agree": 5, "disagree": 0}, "on_each_pair's_order": {"agree": 9, "disagree": 1}, "mean_difference": -0.198, "mean_absolute_difference_as_percent_of_the_mean_size": 11.8, "mean_absolute_difference_in_changes_between_members_as_percent_of_their_mean_size": 16.4}}}, {"quantity": "the mean weak-field Hall coefficient at 295 K, for equal relaxation times, in 1e-10 m³/C", "methods_and_checks": ["Plane-wave PAW DFT, on perfect crystals at zero pressure, some of which may really be disordered, or stable only at another pressure or temperature. The main method is r²SCAN. Every method takes the main one's 0 K lattice. The transport is semiclassical, and the scattering isn't calculated: all states are assumed to have equal times. The mean is a third of the Hall tensor's trace, and is negative for electrons. Our Hall coefficients missed their lab check, which was fixed beforehand for equal paths. In 15 nonmagnetic compounds at room temperature, two of them silicides and none an aluminide, the main method's differed from the measured ones by a median 59%, with one sign wrong, and 5 of 14 elements' signs were wrong too. For equal times the compounds' differed by 57%, with no sign wrong. With the phonons' own scattering they differed by 39%, with no sign wrong, in the 14 that gave a value. Most of the measurements are of films or were read off figures, and three doubtful ones were left out. Other studies of three of our worst misses, which we looked for only afterwards, differ from those used by up to tenfold and lie nearer to ours, so these figures may overstate our errors up to twofold."], "members": [{"member": "LiAg2In (Fm-3m)", "note": "In HSE06 the program warned of a possible lower state, with a gap or unpaired spins, though true metals can get that warning too. None was searched for.", "r²SCAN": 0.654, "PBEsol": 0.677, "LAK": 0.591, "HSE06": 0.623, "r²SCAN with spin–orbit coupling": 0.634}, {"member": "MgAg2In (Fm-3m)", "note": "Its lattice has imaginary harmonic phonons at 295 K in RPBE, of up to 0.62i meV. Whether the real crystal keeps this structure wasn't calculated. In RPBE the program warned that its phonons hadn't converged with their meshes.", "r²SCAN": 1.55, "PBEsol": 1.47, "LAK": 1.57, "HSE06": 1.55, "r²SCAN with spin–orbit coupling": 1.54}, {"member": "ScAg2In (Fm-3m)", "note": "The mean Hall coefficient's sign depends on the scattering: r²SCAN's for equal paths is the opposite of that for equal times, and so may be wrong. In r²SCAN its bands' parts of the mean Hall coefficient for equal paths nearly cancel, so unequal scattering could change even its sign.", "r²SCAN": -0.332, "PBEsol": -0.086, "LAK": -0.8, "HSE06": -0.207, "r²SCAN with spin–orbit coupling": -0.461}, {"member": "YAg2In (Fm-3m)", "note": "The mean Hall coefficient's sign depends on the scattering: r²SCAN's for equal paths is the opposite of that for equal times, and so may be wrong. In r²SCAN its bands' parts of the mean Hall coefficient for equal paths nearly cancel, so unequal scattering could change even its sign.", "r²SCAN": -0.607, "PBEsol": -0.196, "LAK": -1.28, "HSE06": -0.767, "r²SCAN with spin–orbit coupling": -0.842}, {"member": "LaAg2In (Fm-3m)", "note": "Its lattice has imaginary harmonic phonons at 295 K in r²SCAN, PBEsol and RPBE, of up to 1.9i meV. Whether the real crystal keeps this structure wasn't calculated. In PBEsol the program warned that its phonons hadn't converged with their meshes.", "r²SCAN": 0.182, "PBEsol": 0.23, "LAK": -0.504, "HSE06": 0.237, "r²SCAN with spin–orbit coupling": -0.015}], "agreement": {"margin": 0.05, "all methods": {"on_each_member's_sign": {"agree": 4, "disagree": 1}, "on_each_pair's_order": {"agree": 10, "disagree": 0}}, "PBEsol against r²SCAN": {"on_each_member's_sign": {"agree": 5, "disagree": 0}, "on_each_pair's_order": {"agree": 10, "disagree": 0}, "mean_difference": 0.13, "mean_absolute_difference_as_percent_of_the_mean_size": 24.3, "mean_absolute_difference_in_changes_between_members_as_percent_of_their_mean_size": 22.7}, "LAK against r²SCAN": {"on_each_member's_sign": {"agree": 4, "disagree": 1}, "on_each_pair's_order": {"agree": 10, "disagree": 0}, "mean_difference": -0.374, "mean_absolute_difference_as_percent_of_the_mean_size": 57.4, "mean_absolute_difference_in_changes_between_members_as_percent_of_their_mean_size": 38.2}, "HSE06 against r²SCAN": {"on_each_member's_sign": {"agree": 5, "disagree": 0}, "on_each_pair's_order": {"agree": 10, "disagree": 0}, "mean_difference": -0.0022, "mean_absolute_difference_as_percent_of_the_mean_size": 11.2, "mean_absolute_difference_in_changes_between_members_as_percent_of_their_mean_size": 12.4}, "r²SCAN with spin–orbit coupling against r²SCAN": {"on_each_member's_sign": {"agree": 4, "disagree": 0, "too_close_to_tell": 1}, "on_each_pair's_order": {"agree": 10, "disagree": 0}, "mean_difference": -0.118, "mean_absolute_difference_as_percent_of_the_mean_size": 17.8, "mean_absolute_difference_in_changes_between_members_as_percent_of_their_mean_size": 11.8}}}, {"quantity": "the mean weak-field Hall coefficient at 295 K, for the phonons' own scattering, in 1e-10 m³/C", "methods_and_checks": ["Plane-wave PAW DFT, on perfect crystals at zero pressure, some of which may really be disordered, or stable only at another pressure or temperature. The main method is r²SCAN. The linearised Boltzmann equation was solved at 295 K, at each functional's own 0 K lattice and without spin–orbit coupling, with harmonic phonons and their couplings from density-functional perturbation theory. It leaves out thermal expansion, anharmonicity, defects and all other scattering. The mean is a third of the Hall tensor's trace, and is negative for electrons. Our Hall coefficients missed their lab check, which was fixed beforehand for equal paths. In 15 nonmagnetic compounds at room temperature, two of them silicides and none an aluminide, the main method's differed from the measured ones by a median 59%, with one sign wrong, and 5 of 14 elements' signs were wrong too. For equal times the compounds' differed by 57%, with no sign wrong. With the phonons' own scattering they differed by 39%, with no sign wrong, in the 14 that gave a value. Most of the measurements are of films or were read off figures, and three doubtful ones were left out. Other studies of three of our worst misses, which we looked for only afterwards, differ from those used by up to tenfold and lie nearer to ours, so these figures may overstate our errors up to twofold."], "members": [{"member": "LiAg2In (Fm-3m)", "note": "In HSE06 the program warned of a possible lower state, with a gap or unpaired spins, though true metals can get that warning too. None was searched for.", "r²SCAN": 0.598, "PBEsol": 0.567, "RPBE": 0.585}, {"member": "MgAg2In (Fm-3m)", "note": "Its lattice has imaginary harmonic phonons at 295 K in RPBE, of up to 0.62i meV. Whether the real crystal keeps this structure wasn't calculated. In RPBE the program warned that its phonons hadn't converged with their meshes. There's no value in RPBE.", "r²SCAN": 1.43, "PBEsol": 1.22}, {"member": "ScAg2In (Fm-3m)", "r²SCAN": 0.648, "PBEsol": 0.999, "RPBE": 0.718}, {"member": "YAg2In (Fm-3m)", "note": "In r²SCAN and RPBE the program puts the Hall tensor's numerical error at over 5%.", "r²SCAN": 0.089, "PBEsol": 0.598, "RPBE": 0.177}, {"member": "LaAg2In (Fm-3m)", "note": "Its lattice has imaginary harmonic phonons at 295 K in r²SCAN, PBEsol and RPBE, of up to 1.9i meV. Whether the real crystal keeps this structure wasn't calculated. In PBEsol the program warned that its phonons hadn't converged with their meshes. There's no value in r²SCAN, PBEsol and RPBE."}], "agreement": {"margin": 0.05, "all methods": {"on_each_member's_sign": {"agree": 4, "disagree": 0}, "on_each_pair's_order": {"agree": 4, "disagree": 0, "too_close_to_tell": 2}}, "PBEsol against r²SCAN": {"on_each_member's_sign": {"agree": 4, "disagree": 0}, "on_each_pair's_order": {"agree": 4, "disagree": 0, "too_close_to_tell": 2}, "mean_difference": 0.155, "mean_absolute_difference_as_percent_of_the_mean_size": 39.8, "mean_absolute_difference_in_changes_between_members_as_percent_of_their_mean_size": 62.3}, "RPBE against r²SCAN": {"on_each_member's_sign": {"agree": 3, "disagree": 0}, "on_each_pair's_order": {"agree": 2, "disagree": 0, "too_close_to_tell": 1}, "mean_difference": 0.0483, "mean_absolute_difference_as_percent_of_the_mean_size": 12.8, "mean_absolute_difference_in_changes_between_members_as_percent_of_their_mean_size": 18.1}}}, {"quantity": "the transverse magnetoresistance at 295 K, in 10 T and for a path of 10 nm, in %", "methods_and_checks": ["Plane-wave PAW DFT, on perfect crystals at zero pressure, some of which may really be disordered, or stable only at another pressure or temperature. The main method is r²SCAN. Every method takes the main one's 0 K lattice. The transport is semiclassical, and the scattering isn't calculated: all states are assumed to have equal paths. It's a mean over three axes at right angles, and has no lab check."], "members": [{"member": "LiAg2In (Fm-3m)", "note": "In HSE06 the program warned of a possible lower state, with a gap or unpaired spins, though true metals can get that warning too. None was searched for.", "r²SCAN": 0.83, "PBEsol": 0.8, "LAK": 0.86, "HSE06": 0.87, "r²SCAN with spin–orbit coupling": 0.76}, {"member": "MgAg2In (Fm-3m)", "note": "Its lattice has imaginary harmonic phonons at 295 K in RPBE, of up to 0.62i meV. Whether the real crystal keeps this structure wasn't calculated. In RPBE the program warned that its phonons hadn't converged with their meshes.", "r²SCAN": 1.2, "PBEsol": 1.3, "LAK": 1.1, "HSE06": 1.1, "r²SCAN with spin–orbit coupling": 1.1}, {"member": "ScAg2In (Fm-3m)", "r²SCAN": 1.4, "PBEsol": 1.3, "LAK": 1.5, "HSE06": 1.4, "r²SCAN with spin–orbit coupling": 1.2}, {"member": "YAg2In (Fm-3m)", "r²SCAN": 1.7, "PBEsol": 1.5, "LAK": 1.9, "HSE06": 1.8, "r²SCAN with spin–orbit coupling": 1.4}, {"member": "LaAg2In (Fm-3m)", "note": "Its lattice has imaginary harmonic phonons at 295 K in r²SCAN, PBEsol and RPBE, of up to 1.9i meV. Whether the real crystal keeps this structure wasn't calculated. In PBEsol the program warned that its phonons hadn't converged with their meshes.", "r²SCAN": 1.7, "PBEsol": 1.7, "LAK": 2.0, "HSE06": 1.7, "r²SCAN with spin–orbit coupling": 1.7}], "agreement": {"margin": 0.01, "all methods": {"on_each_member's_sign": {"agree": 5, "disagree": 0}, "on_each_pair's_order": {"agree": 8, "disagree": 1, "too_close_to_tell": 1}}, "PBEsol against r²SCAN": {"on_each_member's_sign": {"agree": 5, "disagree": 0}, "on_each_pair's_order": {"agree": 8, "disagree": 0, "too_close_to_tell": 2}, "mean_difference": -0.046, "mean_absolute_difference_as_percent_of_the_mean_size": 6.3, "mean_absolute_difference_in_changes_between_members_as_percent_of_their_mean_size": 31.2}, "LAK against r²SCAN": {"on_each_member's_sign": {"agree": 5, "disagree": 0}, "on_each_pair's_order": {"agree": 9, "disagree": 0, "too_close_to_tell": 1}, "mean_difference": 0.106, "mean_absolute_difference_as_percent_of_the_mean_size": 10.7, "mean_absolute_difference_in_changes_between_members_as_percent_of_their_mean_size": 43.3}, "HSE06 against r²SCAN": {"on_each_member's_sign": {"agree": 5, "disagree": 0}, "on_each_pair's_order": {"agree": 9, "disagree": 0, "too_close_to_tell": 1}, "mean_difference": 0.008, "mean_absolute_difference_as_percent_of_the_mean_size": 3.5, "mean_absolute_difference_in_changes_between_members_as_percent_of_their_mean_size": 19.6}, "r²SCAN with spin–orbit coupling against r²SCAN": {"on_each_member's_sign": {"agree": 5, "disagree": 0}, "on_each_pair's_order": {"agree": 9, "disagree": 0, "too_close_to_tell": 1}, "mean_difference": -0.134, "mean_absolute_difference_as_percent_of_the_mean_size": 9.8, "mean_absolute_difference_in_changes_between_members_as_percent_of_their_mean_size": 32.6}}}]}